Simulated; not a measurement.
{"formula": "Y4ScRh5", "space_group": "P4/mmm", "property": "surface energy and work function", "of": {"face": "(0 0 1)", "terminations": ["Y, with Rh at 1.73 Å, Y at 3.48 Å, Rh at 5.22 Å, Y at 6.96 Å, Rh at 8.70 Å and Y at 10.44 Å beneath it as cut", "Rh, with Sc at 1.53 Å beneath it as cut"]}, "method": {"name": "r²SCAN on a slab", "program": "dft", "known_error": "In our r²SCAN tests, work functions were 0.2 eV too low on average and up to 0.7 (37 faces of 16 crystals), and five elements' mean surface energies within 21% of measurement; compounds' are untested."}, "notes": ["The surface stress is rough: in our test on one face of a metal, it went from 0.8 to 1.9 N/m with the mesh and the thickness.", "The cut breaks 35.4 Y–Rh (2.97 Å) and 8.9 Y–Sc (3.31 Å) bonds per nm², for the two new faces together.", "The slab's two sides differ, so its energy and stress are their means, and any pair of numbers is in the order of the terminations.", "The slab is bare and stoichiometric. A learned potential (PET-OMat) chose its cut and starting positions, from which r²SCAN relaxed it, with its middle held. A reconstruction may have been missed, and no other thickness was tried."], "caution": "Some of these results are doubtful; see the notes after them.", "values": {"mean_surface_energy_J_per_m2": 2.0, "work_function_eV": [3.7, 3.99], "mean_tensile_surface_stress_averaged_over_directions_N_per_m": -0.9, "outer_atoms_move_out_from_slab_middle_A": [{"Y": -0.08}, {"Rh": -0.39}]}, "structure": {"cell": {"a": 3.359, "c": 17.05}, "sites": [["Y", "2g", 0, 0, 0.194], ["Y", "2g", 0, 0, 0.3979], ["Sc", "1a", 0, 0, 0], ["Rh", "1d", 0.5, 0.5, 0.5], ["Rh", "2h", 0.5, 0.5, 0.0897], ["Rh", "2h", 0.5, 0.5, 0.2955]], "relaxed_in": "r²SCAN", "starting_structure": "a calculated one from the Alexandria database", "slab": {"atoms": 10, "thickness_A": 17.1, "surface_cell": {"a": 3.36, "b": 3.36, "gamma": 90.0}}}, "ground_state": {"method": "r²SCAN", "program": "dft", "energy_above_hull_meV_per_atom": 18, "magnetic_order": "none"}, "notes_on_the_results": {"notes": ["The final run, on a finer mesh than the relaxation's, leaves forces of up to 0.09 eV/Å, so the moves are rough.", "Another cut of this face gives 1.78 J/m², as the mean of its two sides.", "Another cut of this face gives 1.77 J/m², as the mean of its two sides.", "Another cut of this face gives 1.74 J/m²."]}, "run_times": {"this_property": ["The learned potential PET-OMat, first guess at the structure, which DFT may not use (10 atoms): 6 s on 4 vCPUs (AMD EPYC).", "The learned potential PET-OMat, screening and relaxations of candidate slabs, 3 runs (at most 112 atoms): from 27 s (1 face) to 2.6 min (15 faces) on 16 vCPUs, summing to 3.7 min.", "r²SCAN relaxation in a fixed cell, 7 runs (cell with vacuum): from 19 s (10 atoms, 121 k-points, 4 steps) to 2.9 min (40 atoms, 33 k-points, 5 steps) on 16 vCPUs (Intel Xeon), summing to 10 min.", "r²SCAN single point, 10 runs: from 15 s (10 atoms, 1,156 k-points) to 3.0 min (50 atoms, 48 k-points, cell with vacuum) on 16 vCPUs (Intel Xeon), summing to 12 min.", "r²SCAN single point (10 atoms, 289 k-points, cell with vacuum): 79 s on 4 vCPUs (Intel Xeon).", "Together these used 6.9 vCPU-hours.", "These runs were for 7 cuts of its faces together."]}}